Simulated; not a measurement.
{"formula": "Mg6InBi", "space_group": "P4/mmm", "property": "plasma frequency and Fermi velocity", "method": {"name": "r²SCAN", "program": "The DFT code and BoltzTraP2 26.3.1", "known_error": "In our tests on 28 metals, its plasma frequencies missed the measured ones by 13% in the median and were mostly too high, most of all in the magnets Fe and FeSn, at 1.7 and 2.6 times the measured."}, "notes": ["BoltzTraP2 interpolated the bands from 720 irreducible k-points. The sums over the Fermi surface are at 300 K, without spin–orbit coupling. The plasma frequency is Drude's, unscreened. All electrons are taken to have one mean free path λ, which isn't calculated. Correlations that make electrons heavier are left out."], "structure": {"cell": {"a": 4.498, "c": 9.083}, "sites": [["Mg", "1a", 0, 0, 0], ["Mg", "1b", 0, 0, 0.5], ["Mg", "4i", 0, 0.5, 0.2369], ["In", "1c", 0.5, 0.5, 0], ["Bi", "1d", 0.5, 0.5, 0.5]], "relaxed_in": "r²SCAN", "starting_structure": "a calculated one from the Alexandria database"}, "values": {"plasma_frequency_eV": 6.69, "rms_fermi_velocity_1e5_m_per_s": 10.3, "resistivity_times_mean_free_path_1e-16_ohm_m2": 11.8, "lowest_plasma_frequency_eV": 6.45, "highest_plasma_frequency_eV": 6.8, "resistivity_times_mean_free_path_along_best_axis_1e-16_ohm_m2": 11.4, "resistivity_times_mean_free_path_along_worst_axis_1e-16_ohm_m2": 12.7}, "ground_state": {"method": "r²SCAN", "program": "dft", "energy_above_hull_meV_per_atom": 39, "magnetic_order": "none"}, "notes_on_the_results": {"notes": ["The plasma frequency is 6.80 eV in the ab plane and 6.45 along c, with a root mean square of 6.69. On their own k-mesh, these sums have 0.37 states per eV and atom at the Fermi level.", "The resistivity times λ is 11.4 × 10⁻¹⁶ Ω m² in the ab plane and 12.7 along c, with a harmonic mean of 11.8."]}, "run_times": {"this_property": ["r²SCAN single point with band energies, 2 runs (8 atoms, 216 k-points): 12 s (bands at 50 k-points) and 19 s (bands at 126 k-points) on 4 vCPUs (AMD EPYC).", "r²SCAN single point with band energies, 5 runs (8 atoms, 216 k-points): from 8 s (bands at 288 k-points) to 11 s (bands at 320 k-points) on 16 vCPUs (AMD EPYC), summing to 50 s.", "BoltzTraP2, band interpolation and Boltzmann transport, 4 runs (8 atoms): from 13 s (7 bands, 50 irreducible k-points) to 21 s (7 bands, 720 irreducible k-points) on 4 vCPUs (AMD EPYC), summing to 66 s.", "Together these used 20 vCPU-minutes."]}}